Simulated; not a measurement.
{"formula": "BaNb4O5F", "space_group": "P4/mmm", "property": "orbital make-up of the electronic states", "method": {"name": "r²SCAN, with Löwdin's projections of the states", "program": "our DFT code", "known_error": "In our tests on 61 crystals, our DFT code and VASP agreed within 0.05 eV on a centre and 1 point on a share nine times in ten, but another choice of orbitals often changes a share by 10 to 60% of itself, and typically moves a centre by 0.1 eV, or by 0.3 for an early metal's d and 0.7 for a metal's p."}, "notes": ["Our DFT code projects the states on free atoms' orbitals, made orthogonal by Löwdin's method, and our own script averages over energy, so counts and shares are approximate.", "A shell's centre is the mean energy of the middle 80% of its filled states, over all its element's atoms, and its marks are the means around their 10% and 90% points. Its count includes its share of the bonds, so a formally empty shell has one too.", "What a shell has below the lowest energy that is counted, as in the 2s bands of N, O and F, is left out, so its count can be short.", "Energies are from the Fermi level, and states are counted down to −12 eV, or −17 for Ba 5p. A shell may have gaps between its marks, so its centre is a mean and needn't be a level. Weight in a distant band can pull a mark far out, and the centre too.", "Densities of states are of both spins, and are converged to about 5%, except beside narrow peaks and in dips. Those at the Fermi level are averaged over about 0.1 eV, so beside a steep edge they take in its tail.", "The rest of the states lies in shells that aren't named, such as most elements' outer s, or in no orbital, as between the atoms. Most metals' empty p shells aren't projected on, so their neighbours' counts and shares take in part of that weight.", "The empty d shell of Ba is projected on for the shares, and not for the counts.", "The d shell of Ba is wide enough to take in part of the neighbours' states, so its weight at the Fermi level can be too high.", "These states are calculated without spin–orbit coupling, which would split Ba 5p."], "structure": {"cell": {"a": 4.224, "c": 8.216}, "sites": [["Ba", "1a", 0, 0, 0], ["Nb", "2e", 0, 0.5, 0.5], ["Nb", "2h", 0.5, 0.5, 0.2695], ["O", "1b", 0, 0, 0.5], ["O", "4i", 0, 0.5, 0.2414], ["F", "1c", 0.5, 0.5, 0]], "relaxed_in": "r²SCAN", "starting_structure": "a calculated one, made by putting other elements into a structure from the Materials Project or the Crystallography Open Database and relaxing it with the learned potential PET-OMat"}, "values": {"filled_shells": {"Ba 5p": {"electrons_per_atom": 5.9, "centre_eV": -14.56, "lower_mark_eV": -14.7, "upper_mark_eV": -13.6}, "Nb 4d": {"electrons_per_atom": 3.5, "centre_eV": -3.63, "lower_mark_eV": -7.8, "upper_mark_eV": -0.7}, "O 2p": {"electrons_per_atom": 4.9, "centre_eV": -6.23, "lower_mark_eV": -7.9, "upper_mark_eV": -4.7}, "F 2p": {"electrons_per_atom": 5.6, "centre_eV": -8.52, "lower_mark_eV": -9.2, "upper_mark_eV": -6.9}}, "states_at_the_fermi_level_per_eV_per_atom": 0.18, "mean_states_per_eV_per_atom_in_ranges_from_the_fermi_level": {"−1.5 to 0 eV": 0.23, "−0.3 to 0 eV": 0.18, "0 to 0.3 eV": 0.21, "0 to 1.5 eV": 0.44}, "shares_at_the_fermi_level_percent": {"Nb 4d": 83, "O 2p": 12, "Ba 5d": 1, "F 2p": 1, "the rest": 3}, "states_at_the_fermi_level_per_eV_per_atom_of_its_element": {"Ba 5d": 0.026, "Nb 4d": 0.41, "O 2p": 0.048, "F 2p": 0.012}}, "ground_state": {"method": "r²SCAN", "program": "our DFT code", "energy_above_hull_meV_per_atom": 45, "magnetic_order": "none"}, "notes_on_the_results": {"notes": ["Within 1.5 eV of the Fermi level the density of states, per eV and atom and averaged over about 0.1 eV, is highest (0.63) at +1.20 eV. Within 1.5 eV of the Fermi level it is lowest (0.18) at the Fermi level."]}, "run_times": {"this_property": ["Our DFT code, r²SCAN single point with density of states, 2 runs (11 atoms, 405 k-points, 2,048-point k-mesh for the density of states): 12 to 13 s each on 16 vCPUs (AMD EPYC).", "Of these, the runs added for the analysis of the shells (methods run: r²SCAN) used 3.5 vCPU-minutes.", "Of these, the runs added for the analysis of the Fermi level (methods run: r²SCAN) used 3.2 vCPU-minutes.", "A calculation may also rest on runs that weren't added for it."]}}